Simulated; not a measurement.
{"case": "Pt in place of Ti at the interface of C49-TiSi₂(131) on Si(111)", "method": "The results below are calculated by density functional theory, and not measured. Each follows the name of its functional. The learned potential PET-MAD relaxed 248 starting structures. From its lowest and undistorted sites, r²SCAN in our DFT code (PAW, 500 eV, Gaussian smearing of 0.1 eV) relaxed 23 to 0.02 eV/Å on a shifted 3×2 k-mesh, and gave the listed sites' values on 6×4. The slab has a dipole correction. Its two ends are held, at the distance that PET-MAD's relaxation or else the clean cell gave, unless r²SCAN's stress across it was over 0.3 GPa and so reset that. HSE06, also in our DFT code, ran on the whole cell at r²SCAN's structures. Its value is its difference from r²SCAN on 4×3, added to r²SCAN's. Taking that on 3×2 instead moves the energies and shifts that are given by up to 0.02 eV. For 3 of HSE06's sites our DFT code warned that a state with a gap or unpaired electrons might lie lower, which wasn't pursued. Band edges are the bulk crystal's in the same functional, placed in the cell by the potential at its atoms. For the lower density, only each region's lowest site, and any undistorted rival of a distorted one, were relaxed again by r²SCAN in a wider cell, with spin where they had it and values on 3×3. The meshes leave a change of under about 0.03 eV between the densities unresolved. A site has spin only where a moment is given. Nothing has spin–orbit coupling.", "check_against_measurements": "This method failed its check against measurements: r²SCAN missed 14 segregation and partition energies at silicides and germanides by 0.46 eV (root mean square), against 0.28 eV for guessing zero, though nearly all of those rest on one study each and about half weren't at equilibrium. Its shifts at the lowest site missed 22 measured changes in the effective barrier, mostly at unknown densities of dopant, by 0.26 eV, against 0.29 eV for guessing no change, and had the right sign for only 11 of the 15 that were 0.1 eV or more. No measurement tested the segregation energy from the semiconductor's interior, which site is lowest, the barriers themselves, or any value in HSE06 or at the lower density.", "numerical_checks": "In 24 cases at contacts, r²SCAN single points in VASP came within 0.08 eV of our DFT code's for one segregation energy each and any shift, and a finer k-mesh moved those by up to 0.04 eV. A longer search found no lower site for that energy but for a form of Se in Si that only a dense sheet can take. A slab thinner by a fifth moved four dopants' energies at one contact by up to 0.07 eV from the semiconductor's interior and 0.13 eV from the metal's.", "limits": "This is one ordered interface at 0 K, with one dopant atom in each cell. It has no steps, dislocations, vacancies, clusters or second phases, which can dominate a real sample, and nothing tests whether so much of the dopant would dissolve.", "interface": "Calculated figures here are r²SCAN's, unless another method is named. C49-TiSi₂ (space group Cmcm, with a = 3.53, b = 13.52 and c = 3.57 Å before straining) is laid with its (131) face on Si(111), and its [1 −1 2] direction along the semiconductor's [1 0 −1]. The semiconductor has r²SCAN's own lattice, and the contact is strained to fit it, by −1.8% along that direction and +1.1% across it, with a shear strain of 1.5%. This orientation was picked because it fits a small cell, and needn't be the one in which a real film grows. The Si ends in a plane of 6 Si. The next plane has 8 Si and 4 Ti, and the one over it 8 Si and 4 Ti. The bonds from the semiconductor to the contact, up to 1.2 times the sum of the covalent radii, are 4 Si–Ti of 2.55 to 3.00 Å and 4 Si–Si of 2.40 to 2.53 Å. The slab has 29 Å of the semiconductor under 16 Å of the contact. The contact's far face is held on the strained crystal's sites, and is bare. Hydrogen closes every bond of the semiconductor's far face. The learned potential PET-MAD searched over where each crystal ends and how the two lie, with single atoms of Ti and Si added or removed, and r²SCAN relaxed 10 of its lowest structures. The lowest of those was taken. Short anneals with that potential then found no lower arrangement of the same atoms. The search may have missed a lower structure, and kept only abrupt ones, so any mixing or further reaction of the two crystals is left out. The structure wasn't compared with a measured one.", "definitions": "The segregation energy is that of the cell with Pt on the lowest site found at the interface, less that with it on the lowest found in one side's interior, both in place of Ti. It is negative where the dopant prefers the interface, which reaches from about 3.2 Å under the boundary to 4.5 Å over it. The boundary is the height at which Si, below, meets C49-TiSi₂. The energies in sites count from that lowest site at the interface. Every cell is neutral and has one dopant, so in an interior too the dopants form a sheet. Its carriers can pass to the other side, 1 to 2 nm away, so that reference isn't a bulk crystal's at a set Fermi level. The shift is the doped cell's barrier for electrons less the clean cell's, from the electrostatic potential at the deep atoms of each side, so that it includes any band bending in the first 1 to 2 nm. The barrier for holes changes by as much the other way. A barrier lies between the Fermi level and a band edge of bulk Si, and is negative where the Fermi level is in that band. Pt was also tried in place of Si or as an interstitial, with DFT only where the potential put that near the lowest. Sites that replace different atoms are compared at the chemical potentials that the crystals Si and TiSi₂ set.", "warnings": ["Some of these results are doubtful; see the notes after them."], "dopant_density_in_1e14_per_cm2": 1.3, "segregation_energy_eV": {"from the interior of C49-TiSi₂": {"r2SCAN": -2.33, "HSE06": -2.26}}, "electron_barrier_shift_eV": {"r2SCAN": -0.15, "HSE06": -0.19}, "lowest_site_at_the_interface": {"relaxed_in": "r2SCAN", "place": "the first atomic layer of C49-TiSi₂", "sort": "in place of Ti", "height_over_the_boundary_A": 1.2, "neighbours": "8 Si at 2.44 to 3.32 Å and 4 Ti at 3.28 to 3.48 Å", "replaces_atom": 146}, "barriers_eV": {"r2SCAN": {"clean": {"for electrons": 0.68, "for holes": 0.1}, "doped": {"for electrons": 0.53, "for holes": 0.25}}, "HSE06": {"clean": {"for electrons": 0.89, "for holes": 0.26}, "doped": {"for electrons": 0.7, "for holes": 0.45}}}, "at_a_lower_density_in_r2SCAN": {"dopant_density_in_1e14_per_cm2": 0.65, "segregation_energy_eV": {"from the interior of C49-TiSi₂": -2.47}, "electron_barrier_shift_eV": -0.06, "neighbours_at_the_interface": "7 Si at 2.44 to 2.90 Å and 3 Ti at 3.26 to 3.38 Å"}, "over_all_sorts_of_site_in_r2SCAN": {"lowest_sort": {"at the interface": "in place of Si", "inside Si": "in place of Si", "inside C49-TiSi₂": "in place of Si"}, "segregation_energy_eV": {"from the interior of Si": -2.4, "from the interior of C49-TiSi₂": -1.44}, "electron_barrier_shift_eV": -0.17}, "sites": [{"relaxed_in": "r2SCAN", "place": "the interior of Si", "sort": "in place of Si", "height_over_the_boundary_A": -14.6, "neighbours": "4 Si at 2.33 to 2.36 Å", "replaces_atom": 52, "counts_as_the_interface": false, "energy_eV": {"r2SCAN": 1.55}, "raises_the_upper_ends_levels_against_the_lowers_by_eV": {"r2SCAN": 0.39}}, {"relaxed_in": "r2SCAN", "place": "the first atomic layer of Si", "sort": "in place of Si", "height_over_the_boundary_A": -0.5, "neighbours": "6 Si at 2.36 to 2.49 Å and 1 Ti at 3.35 Å", "replaces_atom": 114, "moved_off_that_site_A": 0.7, "counts_as_the_interface": true, "energy_eV": {"r2SCAN": -0.84, "HSE06": -0.76}, "electron_barrier_shift_eV": {"r2SCAN": -0.17, "HSE06": -0.18}}, {"relaxed_in": "r2SCAN", "place": "the first atomic layer of C49-TiSi₂", "sort": "in place of Ti", "height_over_the_boundary_A": 1.2, "neighbours": "8 Si at 2.42 to 2.86 Å", "replaces_atom": 145, "moved_off_that_site_A": 0.5, "counts_as_the_interface": true, "energy_eV": {"r2SCAN": 0.72}, "electron_barrier_shift_eV": {"r2SCAN": -0.1}}, {"relaxed_in": "r2SCAN", "place": "the first atomic layer of C49-TiSi₂", "sort": "in place of Ti", "height_over_the_boundary_A": 1.2, "neighbours": "8 Si at 2.44 to 3.32 Å and 4 Ti at 3.28 to 3.48 Å", "replaces_atom": 146, "counts_as_the_interface": true, "energy_eV": {"r2SCAN": 0.0, "HSE06": 0.0}, "electron_barrier_shift_eV": {"r2SCAN": -0.15, "HSE06": -0.19}}, {"relaxed_in": "r2SCAN", "place": "the first atomic layer of C49-TiSi₂", "sort": "in place of Ti", "height_over_the_boundary_A": 1.3, "neighbours": "8 Si at 2.41 to 3.00 Å and 2 Ti at 3.06 to 3.16 Å", "replaces_atom": 128, "moved_off_that_site_A": 0.5, "counts_as_the_interface": true, "energy_eV": {"r2SCAN": 0.25}, "electron_barrier_shift_eV": {"r2SCAN": 0.04}}, {"relaxed_in": "r2SCAN", "place": "the first atomic layer of C49-TiSi₂", "sort": "in place of Ti", "height_over_the_boundary_A": 1.7, "neighbours": "8 Si at 2.40 to 3.00 Å and 1 Ti at 3.30 Å", "replaces_atom": 127, "moved_off_that_site_A": 0.4, "counts_as_the_interface": true, "energy_eV": {"r2SCAN": 0.18}, "electron_barrier_shift_eV": {"r2SCAN": 0.0}}, {"relaxed_in": "r2SCAN", "place": "the interior of C49-TiSi₂", "sort": "in place of Ti", "height_over_the_boundary_A": 7.2, "neighbours": "10 Si at 2.33 to 3.19 Å and 2 Ti at 3.02 to 3.24 Å", "replaces_atom": 164, "moved_off_that_site_A": 0.7, "counts_as_the_interface": false, "energy_eV": {"r2SCAN": 2.35}}, {"relaxed_in": "r2SCAN", "place": "the interior of C49-TiSi₂", "sort": "in place of Si", "height_over_the_boundary_A": 7.9, "neighbours": "5 Si at 2.48 to 2.82 Å and 4 Ti at 2.70 to 2.83 Å", "replaces_atom": 197, "counts_as_the_interface": false, "energy_eV": {"r2SCAN": 0.6}}, {"relaxed_in": "r2SCAN", "place": "the interior of C49-TiSi₂", "sort": "in place of Ti", "height_over_the_boundary_A": 9.8, "neighbours": "9 Si at 2.32 to 3.28 Å and 3 Ti at 3.13 to 3.33 Å", "replaces_atom": 200, "moved_off_that_site_A": 0.7, "counts_as_the_interface": false, "energy_eV": {"r2SCAN": 2.33, "HSE06": 2.26}}, {"relaxed_in": "r2SCAN", "place": "the interior of C49-TiSi₂", "sort": "in place of Si", "height_over_the_boundary_A": 10.1, "neighbours": "5 Si at 2.47 to 2.83 Å and 4 Ti at 2.70 to 2.84 Å", "replaces_atom": 203, "counts_as_the_interface": false, "energy_eV": {"r2SCAN": 0.63}}], "change_in_an_electrons_potential_energy": {"about": "In r²SCAN, with the dopant on that lowest site: the median over the other atoms in slices of 4 Å, against the deep atoms of Si.", "height_over_the_boundary_A": [-30, -26, -21, -17, -14, -10, -6, -2, 2, 7, 10, 13, 17], "eV": [0.0, 0.0, 0.0, 0.0, 0.0, -0.01, -0.02, 0.0, 0.01, 0.11, 0.14, 0.15, 0.15]}, "structures": {"about": "Cartesian positions in Å, both relaxed in r²SCAN. The doped one has the lowest site at the interface, and began from PET-MAD's relaxed structure. Atoms count from 1.", "cell": [[-7.6993, 0.0, 0.0], [1.9248, -10.0016, 0.0], [0.0, 0.0, 61.5552]], "boundary_z": 38.29, "held_atoms": [1, 2, 8, 9, 15, 16, 22, 23, 29, 30, 36, 37, 43, 44, 45, 46, 47, 48, 187, 188, 189, 190, 191, 192, 217, 218, 219, 220, 221, 222], "clean": ["Si -0.001 -6.665 7.995", "Si -5.775 -5.553 8.755", "Si -5.774 -5.554 11.109", "Si -3.849 -4.443 11.895", "Si -3.848 -4.443 14.252", "Si -1.923 -3.332 15.037", "Si -1.922 -3.332 17.394", "Si -1.926 -3.331 7.995", "Si -0.001 -2.219 8.755", "Si 0.000 -2.220 11.109", "Si -5.774 -1.109 11.895", "Si -5.773 -1.109 14.251", "Si -1.923 -10.000 15.037", "Si -1.922 -10.000 17.394", "Si -3.851 -6.665 7.995", "Si -1.926 -5.553 8.755", "Si -1.924 -5.554 11.109", "Si 0.000 -4.443 11.895", "Si 0.002 -4.443 14.251", "Si -5.773 -3.332 15.037", "Si -5.772 -3.332 17.393", "Si -5.775 -3.331 7.995", "Si -3.851 -2.219 8.755", "Si -3.849 -2.220 11.109", "Si -1.924 -1.109 11.896", "Si -1.923 -1.109 14.252", "Si 1.927 -10.000 15.038", "Si 1.928 -10.000 17.395", "Si 1.924 -9.998 7.995", "Si -3.851 -8.887 8.755", "Si -3.849 -8.888 11.109", "Si -1.924 -7.777 11.895", "Si -1.923 -7.777 14.251", "Si 0.002 -6.666 15.036", "Si 0.003 -6.666 17.393", "Si -1.926 -9.999 7.995", "Si -0.001 -8.887 8.755", "Si 0.000 -8.888 11.109", "Si -5.774 -7.777 11.895", "Si -5.773 -7.777 14.251", "Si -3.848 -6.666 15.037", "Si -3.846 -6.667 17.394", "H -0.001 -6.665 6.500", "H -1.926 -3.330 6.500", "H -3.851 -6.664 6.500", "H -5.775 -3.331 6.500", "H 1.924 -9.999 6.500", "H -1.926 -9.999 6.500", "Si 0.003 -2.222 18.180", "Si 0.004 -2.222 20.537", "Si -5.770 -1.111 21.324", "Si -5.769 -1.111 23.682", "Si -1.919 -10.001 24.466", "Si -1.918 -10.001 26.824", "Si 0.006 -8.893 27.618", "Si 0.006 -8.895 29.979", "Si -5.766 -7.783 30.764", "Si 0.003 -8.889 18.179", "Si 0.004 -8.889 20.536", "Si -5.770 -7.778 21.322", "Si -5.769 -7.778 23.679", "Si -3.845 -6.667 24.466", "Si -3.845 -6.666 26.824", "Si -1.918 -5.554 27.604", "Si -1.917 -5.554 29.959", "Si 0.003 -4.439 30.752", "Si -3.847 -2.221 18.179", "Si -3.846 -2.222 20.535", "Si -1.921 -1.110 21.320", "Si -1.921 -1.111 23.676", "Si 1.928 -10.001 24.462", "Si 0.002 0.000 26.818", "Si -3.848 -8.892 27.601", "Si -3.850 -8.894 29.955", "Si -1.931 -7.778 30.735", "Si -3.846 -8.889 18.181", "Si -3.845 -8.889 20.538", "Si -1.920 -7.778 21.325", "Si -1.919 -7.777 23.683", "Si 0.008 -6.668 24.471", "Si 0.010 -6.669 26.831", "Si -5.766 -5.555 27.622", "Si -5.763 -5.555 29.986", "Si -3.830 -4.438 30.761", "Si -5.772 -5.556 18.177", "Si -5.770 -5.556 20.534", "Si -3.846 -4.445 21.318", "Si -3.845 -4.446 23.674", "Si -1.920 -3.335 24.456", "Si -1.918 -3.336 26.809", "Si 0.006 -2.226 27.592", "Si 0.007 -2.228 29.944", "Si -5.767 -1.122 30.720", "Si -1.921 -5.556 18.179", "Si -1.920 -5.556 20.536", "Si 0.005 -4.446 21.322", "Si 0.007 -4.447 23.679", "Si -5.767 -3.336 24.465", "Si -5.764 -3.336 26.822", "Si -3.837 -2.224 27.603", "Si -3.831 -2.224 29.959", "Si -1.905 -1.123 30.758", "Si -5.770 -7.788 33.127", "Si -3.854 -6.652 33.906", "Si -3.903 -6.689 36.279", "Si -1.950 -5.575 37.093", "Si 0.007 -4.444 33.115", "Si -5.755 -3.335 33.877", "Si -5.786 -3.346 36.238", "Si -3.890 -2.171 37.053", "Si -1.944 -7.780 33.085", "Si -0.020 -6.675 33.853", "Si -0.060 -6.722 36.193", "Si -5.875 -5.585 37.029", "Si -3.820 -4.435 33.125", "Si -1.897 -3.330 33.957", "Si -1.914 -3.309 36.369", "Si 0.056 -2.227 37.164", "Si -5.761 -1.123 33.068", "Si -3.840 -0.012 33.831", "Si -1.936 -9.962 36.165", "Si 0.005 -8.922 37.032", "Si -1.889 -1.117 33.121", "Si -7.656 -0.017 33.910", "Si -5.737 -10.000 36.276", "Si -3.818 -8.893 37.139", "Ti -4.142 -3.458 39.735", "Ti -1.058 -4.261 39.444", "Si -1.122 -6.907 39.541", "Si -4.159 -0.917 39.177", "Si -7.187 -0.156 39.555", "Si -5.681 -7.701 39.475", "Ti -3.443 -0.877 41.830", "Ti -0.305 -1.618 41.628", "Si -0.267 -4.184 41.858", "Si -1.468 -8.237 41.564", "Si -4.550 -7.464 41.687", "Si -5.000 -4.961 41.648", "Ti -0.816 -8.171 44.042", "Ti -5.354 -8.921 43.821", "Si -7.282 -1.511 44.077", "Si -0.793 -5.581 43.731", "Si -3.837 -4.792 43.884", "Si -4.284 -2.286 43.886", "Ti -3.200 -8.528 39.697", "Ti -0.054 -9.269 39.560", "Si -1.963 -1.842 39.566", "Si -3.261 -5.883 39.238", "Si -6.224 -5.092 39.356", "Si -6.692 -2.617 39.425", "Ti -2.472 -5.838 41.818", "Ti 0.650 -6.588 41.524", "Si 0.732 -9.174 41.886", "Si -2.423 -3.238 41.534", "Si -5.503 -2.484 41.699", "Si -4.032 -9.973 41.696", "Ti -1.771 -3.172 44.031", "Ti -6.324 -3.931 43.807", "Si -6.328 -6.514 44.047", "Si -1.753 -0.569 43.748", "Si -2.860 -9.793 43.906", "Si -3.324 -7.278 43.886", "Ti -0.106 -5.492 46.222", "Ti -4.654 -6.237 45.981", "Si -4.651 -8.826 46.272", "Si -0.095 -2.902 45.944", "Si -3.111 -2.116 46.107", "Si -1.643 -9.608 46.103", "Ti -7.094 -2.808 48.412", "Ti -3.942 -3.558 48.177", "Si -3.953 -6.146 48.459", "Si -7.087 -0.218 48.140", "Si -0.476 -9.437 48.313", "Si -0.933 -6.926 48.299", "Ti -6.388 -0.124 50.606", "Ti -3.233 -0.875 50.372", "Si -3.256 -3.481 50.661", "Si -4.458 -7.541 50.327", "Si 0.238 -6.755 50.512", "Si -0.220 -4.249 50.505", "Ti -3.743 -7.435 52.744", "Ti -0.620 -8.188 52.558", "Si -2.566 -0.768 52.875", "Si -3.807 -4.862 52.582", "Si -6.751 -4.078 52.733", "Si -7.208 -1.564 52.727", "Ti -3.010 -4.772 55.021", "Ti 0.145 -5.531 54.774", "Si 0.137 -8.117 55.055", "Si -3.002 -2.185 54.740", "Si -6.012 -1.404 54.901", "Si -4.552 -8.899 54.894", "Ti -1.063 -0.485 46.234", "Ti -5.611 -1.239 45.992", "Si -5.621 -3.829 46.265", "Si 0.877 -7.897 45.940", "Si -2.152 -7.116 46.106", "Si -2.609 -4.609 46.092", "Ti -6.131 -7.806 48.413", "Ti -2.978 -8.558 48.180", "Si -4.915 -1.146 48.461", "Si -6.128 -5.220 48.137", "Si -1.442 -4.439 48.309", "Si -1.895 -1.930 48.301", "Ti -5.425 -5.124 50.606", "Ti -2.271 -5.876 50.370", "Si -2.294 -8.483 50.660", "Si -5.421 -2.540 50.328", "Si -0.726 -1.754 50.511", "Si 0.745 -9.249 50.508", "Ti -4.705 -2.434 52.746", "Ti -1.583 -3.188 52.560", "Si -1.603 -5.770 52.873", "Si -2.844 -9.862 52.582", "Si -5.788 -9.079 52.732", "Si -6.245 -6.565 52.726", "Ti -2.047 -9.773 55.021", "Ti -0.817 -0.530 54.774", "Si -0.825 -3.116 55.055", "Si -2.040 -7.186 54.740", "Si -5.050 -6.405 54.901", "Si -5.515 -3.898 54.894"], "doped": ["Si -0.001 -6.665 7.996", "Si -5.775 -5.553 8.756", "Si -5.774 -5.561 11.111", "Si -3.850 -4.451 11.897", "Si -3.849 -4.458 14.254", "Si -1.924 -3.348 15.040", "Si -1.923 -3.354 17.397", "Si -1.926 -3.331 7.996", "Si -0.001 -2.219 8.756", "Si 0.000 -2.227 11.110", "Si -5.775 -1.117 11.897", "Si -5.774 -1.124 14.254", "Si -1.924 -10.016 15.039", "Si -1.924 -10.022 17.396", "Si -3.851 -6.665 7.996", "Si -1.926 -5.553 8.756", "Si -1.925 -5.561 11.110", "Si 0.000 -4.451 11.897", "Si 0.000 -4.458 14.253", "Si -5.774 -3.348 15.039", "Si -5.773 -3.354 17.396", "Si -5.775 -3.331 7.997", "Si -3.851 -2.219 8.756", "Si -3.850 -2.227 11.111", "Si -1.925 -1.117 11.897", "Si -1.924 -1.124 14.254", "Si 1.925 -10.016 15.040", "Si 1.926 -10.022 17.397", "Si 1.924 -9.998 7.996", "Si -3.851 -8.887 8.756", "Si -3.850 -8.895 11.110", "Si -1.925 -7.785 11.897", "Si -1.924 -7.792 14.253", "Si 0.000 -6.682 15.039", "Si 0.001 -6.688 17.396", "Si -1.926 -9.999 7.996", "Si -0.001 -8.887 8.756", "Si 0.000 -8.895 11.111", "Si -5.775 -7.785 11.897", "Si -5.774 -7.792 14.254", "Si -3.849 -6.682 15.040", "Si -3.848 -6.688 17.397", "H -0.001 -6.665 6.501", "H -1.926 -3.330 6.501", "H -3.851 -6.664 6.501", "H -5.775 -3.331 6.502", "H 1.924 -9.999 6.501", "H -1.926 -9.999 6.501", "Si 0.001 -2.244 18.183", "Si 0.002 -2.251 20.541", "Si -5.772 -1.141 21.327", "Si -5.771 -1.147 23.685", "Si -1.921 -10.037 24.470", "Si -1.921 -10.042 26.827", "Si 0.004 -8.936 27.619", "Si 0.004 -8.942 29.980", "Si -5.771 -7.833 30.769", "Si 0.001 -8.912 18.182", "Si 0.002 -8.918 20.539", "Si -5.772 -7.809 21.325", "Si -5.772 -7.816 23.682", "Si -3.848 -6.704 24.468", "Si -3.848 -6.710 26.825", "Si -1.921 -5.601 27.604", "Si -1.921 -5.609 29.958", "Si -0.003 -4.503 30.759", "Si -3.849 -2.244 18.182", "Si -3.848 -2.251 20.539", "Si -1.923 -1.141 21.324", "Si -1.923 -1.147 23.681", "Si 1.926 -10.040 24.468", "Si 0.001 -0.045 26.826", "Si -3.850 -8.935 27.607", "Si -3.853 -8.941 29.962", "Si -1.931 -7.831 30.745", "Si -3.848 -8.912 18.183", "Si -3.847 -8.919 20.541", "Si -1.922 -7.808 21.327", "Si -1.921 -7.813 23.685", "Si 0.005 -6.705 24.472", "Si 0.007 -6.712 26.830", "Si -5.769 -5.600 27.623", "Si -5.766 -5.606 29.986", "Si -3.833 -4.488 30.753", "Si -5.773 -5.578 18.182", "Si -5.772 -5.585 20.539", "Si -3.847 -4.475 21.324", "Si -3.846 -4.481 23.681", "Si -1.921 -3.371 24.465", "Si -1.919 -3.377 26.821", "Si 0.007 -2.271 27.607", "Si 0.011 -2.281 29.963", "Si -5.766 -1.164 30.742", "Si -1.923 -5.578 18.182", "Si -1.922 -5.585 20.540", "Si 0.003 -4.475 21.326", "Si 0.005 -4.482 23.684", "Si -5.769 -3.372 24.470", "Si -5.765 -3.379 26.828", "Si -3.840 -2.265 27.610", "Si -3.834 -2.267 29.967", "Si -1.903 -1.170 30.760", "Si -5.772 -7.840 33.133", "Si -3.855 -6.699 33.900", "Si -3.901 -6.723 36.265", "Si -1.958 -5.612 37.092", "Si -0.003 -4.520 33.121", "Si -5.768 -3.396 33.852", "Si -5.799 -3.415 36.194", "Si -3.921 -2.263 37.060", "Si -1.943 -7.839 33.098", "Si -0.023 -6.751 33.893", "Si -0.070 -6.800 36.250", "Si -5.884 -5.637 37.029", "Si -3.824 -4.487 33.110", "Si -1.902 -3.387 33.945", "Si -1.931 -3.362 36.343", "Si 0.046 -2.297 37.126", "Si -5.753 -1.167 33.094", "Si -3.815 -0.067 33.859", "Si -1.921 -10.044 36.202", "Si 0.024 -9.024 37.098", "Si -1.880 -1.172 33.120", "Si -7.658 -0.063 33.928", "Si -5.705 -10.049 36.297", "Si -3.767 -8.916 37.134", "Ti -4.152 -3.434 39.717", "Ti -1.049 -4.230 39.442", "Si -1.151 -6.885 39.593", "Si -4.498 -1.008 39.215", "Si -7.122 -0.126 39.567", "Si -5.590 -7.555 39.487", "Ti -3.457 -0.805 41.805", "Ti -0.325 -1.594 41.619", "Si -0.273 -4.162 41.852", "Si -1.550 -8.226 41.583", "Si -4.551 -7.454 41.721", "Si -5.010 -4.930 41.669", "Ti -0.811 -8.145 44.034", "Ti -5.363 -8.905 43.825", "Si -7.304 -1.495 44.074", "Si -0.789 -5.558 43.725", "Si -3.837 -4.776 43.892", "Si -4.289 -2.277 43.895", "Ti -3.228 -8.559 39.710", "Pt 0.187 -9.193 39.529", "Si -2.075 -1.807 39.640", "Si -3.269 -5.857 39.224", "Si -6.206 -5.087 39.347", "Si -6.733 -2.537 39.405", "Ti -2.487 -5.808 41.830", "Ti 0.666 -6.550 41.519", "Si 0.658 -9.144 41.945", "Si -2.447 -3.227 41.543", "Si -5.512 -2.454 41.713", "Si -4.077 -9.941 41.739", "Ti -1.779 -3.156 44.034", "Ti -6.325 -3.906 43.811", "Si -6.320 -6.491 44.045", "Si -1.796 -0.575 43.758", "Si -2.854 -9.777 43.924", "Si -3.324 -7.264 43.898", "Ti -0.106 -5.474 46.226", "Ti -4.653 -6.225 45.982", "Si -4.657 -8.814 46.276", "Si -0.098 -2.888 45.946", "Si -3.112 -2.102 46.110", "Si -1.641 -9.595 46.109", "Ti -7.093 -2.798 48.412", "Ti -3.942 -3.549 48.178", "Si -3.951 -6.138 48.458", "Si -7.089 -0.208 48.140", "Si -0.473 -9.429 48.314", "Si -0.933 -6.916 48.301", "Ti -6.388 -0.116 50.605", "Ti -3.232 -0.869 50.371", "Si -3.257 -3.476 50.660", "Si -4.457 -7.533 50.325", "Si 0.238 -6.749 50.512", "Si -0.220 -4.241 50.507", "Ti -3.742 -7.431 52.744", "Ti -0.619 -8.184 52.556", "Si -2.567 -0.765 52.876", "Si -3.808 -4.858 52.583", "Si -6.751 -4.077 52.733", "Si -7.207 -1.559 52.727", "Ti -3.010 -4.772 55.021", "Ti 0.145 -5.531 54.774", "Si 0.137 -8.117 55.055", "Si -3.002 -2.185 54.740", "Si -6.012 -1.404 54.901", "Si -4.552 -8.899 54.894", "Ti -1.070 -0.475 46.232", "Ti -5.614 -1.223 45.976", "Si -5.621 -3.813 46.266", "Si 0.874 -7.879 45.938", "Si -2.145 -7.097 46.111", "Si -2.609 -4.595 46.094", "Ti -6.131 -7.796 48.412", "Ti -2.975 -8.548 48.178", "Si -4.918 -1.136 48.460", "Si -6.124 -5.209 48.136", "Si -1.440 -4.429 48.311", "Si -1.893 -1.920 48.301", "Ti -5.425 -5.119 50.604", "Ti -2.269 -5.869 50.372", "Si -2.294 -8.477 50.660", "Si -5.421 -2.532 50.327", "Si -0.725 -1.749 50.512", "Si 0.745 -9.242 50.508", "Ti -4.705 -2.431 52.745", "Ti -1.583 -3.185 52.556", "Si -1.604 -5.767 52.875", "Si -2.845 -9.859 52.581", "Si -5.787 -9.076 52.732", "Si -6.243 -6.560 52.725", "Ti -2.047 -9.773 55.021", "Ti -0.817 -0.530 54.774", "Si -0.825 -3.116 55.055", "Si -2.040 -7.186 54.740", "Si -5.050 -6.405 54.901", "Si -5.515 -3.898 54.894"]}, "notes_on_the_results": {"warnings": ["At the interface r²SCAN puts Pt 0.84 eV lower in place of Si, so the main values aren't those of its lowest site.", "Inside C49-TiSi₂, r²SCAN puts Pt 1.73 eV lower in place of Si, so the main value from there isn't counted from its lowest site."]}, "run_times": ["r²SCAN relaxation in our DFT code, 28 runs (222 to 223 atoms): 266 to 893 s each on 16 vCPUs (AMD EPYC, Intel Xeon).", "search of the dopant's sites with the learned potential PET-MAD (222 atoms): 946 s on 16 vCPUs (AMD EPYC).", "r²SCAN single point in our DFT code, 22 runs (2 to 222 atoms): 3 to 855 s each on 16 vCPUs (AMD EPYC, Intel Xeon).", "HSE06 single point in our DFT code, 4 runs (222 atoms): 400 to 676 s each on 60 vCPUs (AMD EPYC, Intel Xeon).", "HSE06 single point in our DFT code, 4 runs (222 atoms): 317 to 655 s each on 32 vCPUs (AMD EPYC).", "HSE06 single point in our DFT code (2 atoms): 7 s on 16 vCPUs (AMD EPYC).", "HSE06 single point in our DFT code (6 atoms): 57 s on 16 vCPUs (AMD EPYC).", "r²SCAN relaxation in our DFT code, 3 runs (444 atoms): 441 to 645 s each on 32 vCPUs (AMD EPYC).", "r²SCAN single point in our DFT code, 3 runs (444 atoms): 325 to 831 s each on 32 vCPUs (AMD EPYC).", "r²SCAN band edges of a bulk crystal in our DFT code, 2 runs (2 atoms): 5 s each on 16 vCPUs (AMD EPYC).", "HSE06 band edges of a bulk crystal in our DFT code (2 atoms): 7 s on 16 vCPUs (AMD EPYC)."]}